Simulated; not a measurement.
{"formula": "CaZnGe2O6", "space_group": "C2/c", "property": "electronic permittivity and Born charges", "method": {"name": "HSE06 perturbation theory, with the ions held, on the structure from r²SCAN", "program": "dft", "known_error": "In our tests of HSE06 on 19 crystals without moments, the electronic permittivity was typically 2% from the measured one, and at worst 35% too low."}, "notes": ["Those differ slightly, which adds to the error of any difference between the runs, and can by itself fail a check.", "The indices and the reflectance, at normal incidence, hold well below the gap and above the vibrations, and the polarisability is by Clausius and Mossotti's relation. A single permittivity is a mean over directions, and the single index and the reflectance follow from the mean electronic permittivity. The principal indices are listed lowest first, and the birefringence is their spread.", "Tensors have x along a and y in the plane of a and b, and a Born tensor is that of the atom at its site's listed position, with a row for each direction of the field. An element's sites are numbered in the structure's order.", "The structure's stability wasn't tested in HSE06.", "The remaining notes are on the crystal's structure and ground state.", "The gap in r²SCAN is typically 20 to 30% too narrow, by our tests."], "caution": "Some of these results are doubtful; see the notes after them.", "structure": {"cell": {"a": 10.173, "b": 8.958, "c": 5.434, "beta": 105.26}, "sites": [["Ca", "4e", 0, 0.1956, 0.25], ["Zn", "4e", 0, 0.5916, 0.25], ["Ge", "8f", 0.2157, 0.0986, 0.7732], ["O", "8f", 0.1085, 0.4076, 0.1343], ["O", "8f", 0.1372, 0.2631, 0.6564], ["O", "8f", 0.1413, 0.0294, 0.0153]], "relaxed_in": "r²SCAN", "starting_structure": "a measured one from the Crystallography Open Database"}, "values": {"electronic_permittivity": 3.31, "refractive_index": 1.82, "principal_refractive_indices": [1.804, 1.809, 1.844], "birefringence": 0.04, "reflectance_below_the_gap": 0.084, "electronic_polarisability_Å3_per_formula_unit": 12.4, "electronic_permittivity_tensor": [[3.32, 0, 0.07], [0, 3.27, 0], [0.07, 0, 3.34]], "born_charges_e": [{"site": "Ca", "mean": 2.46, "tensor": [[2.46, 0, 0.11], [0, 2.37, 0], [0.12, 0, 2.54]]}, {"site": "Zn", "mean": 2.49, "tensor": [[2.59, 0, 0.08], [0, 2.52, 0], [0.07, 0, 2.37]]}, {"site": "Ge", "mean": 3.29, "tensor": [[3.11, -0.26, -0.01], [0.19, 3.23, -0.14], [-0.01, 0.05, 3.54]]}, {"site": "O1", "mean": -1.93, "tensor": [[-2.26, 0.12, -0.23], [0.01, -1.74, -0.06], [-0.25, 0, -1.77]]}, {"site": "O2", "mean": -1.86, "tensor": [[-1.75, 0.46, -0.17], [0.43, -2.06, 0.16], [-0.14, 0, -1.78]]}, {"site": "O3", "mean": -1.98, "tensor": [[-1.62, -0.17, 0.31], [-0.11, -1.87, 0.58], [0.3, 0.67, -2.45]]}]}, "ground_state": {"method": "r²SCAN", "program": "dft", "energy_above_hull_meV_per_atom": 10, "magnetic_order": "none"}, "notes_on_the_results": {"notes": ["The field's k-mesh was a little too coarse. So HSE06's response is corrected by two thirds of the change that r²SCAN shows from that mesh to a converged one, since HSE06's electronic permittivity changed by about that share in our tests. Uncorrected, the mean electronic permittivity is 3.28."]}, "run_times": {"this_property": ["HSE06 single point (20 atoms, 12 k-points): 14 s on 16 vCPUs (AMD EPYC).", "HSE06 DFPT permittivity and Born charges with their ground state (20 atoms, 12 k-points): 6.4 min on 16 vCPUs (AMD EPYC).", "r²SCAN DFPT permittivity and Born charges with their ground state (20 atoms, 12 k-points): 39 s on 16 vCPUs (AMD EPYC).", "r²SCAN DFPT permittivity and Born charges with their ground state (20 atoms, 45 k-points, 45-point k-mesh for the density and further k-points of its own for the field's response): 22 s on 16 vCPUs (AMD EPYC).", "Together these used 2.0 vCPU-hours."]}}